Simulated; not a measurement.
{"formula": "PbHgNpCl6", "space_group": "P-31c", "property": "magnetic ordering temperature, exchange couplings and magnons", "method": {"name": "r²SCAN+rVV10 fit to collinear orders' energies, with a classical Monte Carlo", "program": "The DFT code and UppASD 6.0.2", "known_error": "Our tests had too few crystals with such spins to give its error."}, "notes": ["These values belong to the calculated collinear order, which may well not be the real one, and another order would have others.", "The couplings are from the energies of collinear orders, with the relaxed crystal held. 9 runs were made, in cells of up to 36 atoms. The k-meshes have 16 to 48 points.", "The Curie–Weiss temperature is much rougher than an ordering temperature, and can have the wrong sign where couplings compete.", "With the same couplings, quantum spins S would have mean-field and Curie–Weiss temperatures (S + 1)/S times as large as these classical ones.", "The remaining notes are on the crystal's structure and ground state.", "A partly filled 5f shell has several states in r²SCAN, and a calculation can end in one that is up to 0.1 eV per atom above the lowest, with another gap and another ranking of the magnetic orders.", "The ground state's moments on neptunium are the spins alone, without the orbital moments that spin–orbit coupling brings. The real moments on neptunium, and their order, may be quite different, or they may vanish.", "r²SCAN puts the filled 5f levels of neptunium too high and the empty ones too low, so the real gap may be much wider than r²SCAN's, as it was by 1.5 to 2 eV in our tests of three dioxides.", "r²SCAN+rVV10 can choose the wrong magnetic order, or give one to a crystal that really has none."], "caution": "Some of these results are doubtful; see the notes after them.", "values": {"curie_temperature_K": null}, "structure": {"cell": {"a": 7.386, "c": 13.378}, "sites": [["Pb", "2c", "1/3", "2/3", 0.25], ["Hg", "2b", 0, 0, 0], ["Np", "2d", "2/3", "1/3", 0.25], ["Cl", "12i", 0.0274, 0.3972, 0.6365]], "relaxed_in": "r²SCAN+rVV10", "starting_structure": "a calculated one from the Alexandria database"}, "ground_state": {"method": "r²SCAN+rVV10", "program": "dft", "energy_above_hull_meV_per_atom": 178, "magnetic_order": "ferromagnetic", "kind_of_order_is_decided_in_this_method": false}, "notes_on_the_results": {"notes": ["The fit is too poor for any of the figures below to be given as a value. Such a misfit comes from couplings of more than two spins, from orbitals that are filled differently in different orders, or from longer couplings than could be fitted.", "They are fitted to E = −Σ J e·e over pairs of unit vectors, so a positive J favours parallel spins. There are 2 couplings, out to 7.9 Å, which take in those of longer bonds. The fit misses the energies by 0.05 meV per spin, where those energies span 0.46 meV per spin. The spins are Np 3.0 μB, by the orders' net moments. Spin–orbit coupling is left out, and the functional describes the f moments of Np badly, so what follows may be far from the truth.", "The chief couplings in meV, each with the first atom's number of such neighbours: Np–Np +0.08 (6 at 7.39 Å), +0.02 (6 at 7.93 Å).", "All of one atom's couplings add up to: Np +0.61 meV.", "In the model this order is stable against every small turn, so no spiral, canting or other order lies lower.", "In a classical Monte Carlo (UppASD) it orders at 1.8 K, against 2.4 K in mean field. The Curie–Weiss temperature is +2.4 K for these classical spins.", "Magnons, by UppASD's linear spin-wave theory without anisotropy: their band is 0.56 meV wide, and the stiffness D of ħω = Dq² is 3.6 meV Å², the geometric mean of three principal values that run from 2.2 to 4.7. That is an exchange stiffness A of 0.01 pJ/m.", "The remaining notes are on the crystal's structure and ground state.", "The crystal's relaxation moved far from the starting structure.", "The crystal's strongest bonds, judged by their lengths, formed layers before its relaxation, and now form a three-dimensional network.", "The magnetic order is undecided, since the lowest states are too close to rank with confidence. The spins lie 7.4 Å or more apart and hardly couple, so they would be paramagnetic at all but the lowest temperatures."]}, "run_times": {"this_property": ["r²SCAN+rVV10 single point, 9 runs (spin-polarised): from 50 s (18 atoms, 48 k-points) to 3.8 min (36 atoms, 16 k-points) on 16 vCPUs (Intel Xeon), summing to 20 min.", "UppASD, classical Heisenberg Monte Carlo temperature scan with the model's ground state and spin waves (2 spins and 12 couplings per cell, supercells of some thousands of spins): 15 s on 16 vCPUs (AMD EPYC).", "Together these used 5.4 vCPU-hours."]}}